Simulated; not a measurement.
{"formula": "Sc5In3", "space_group": "P6_3/mcm", "property": "optical response and colour of a metal", "method": {"name": "r²SCAN", "program": "dft", "known_error": "In our tests on 21 metals, its reflectance near 633 nm missed the measured one by 4 percentage points in the median, but by 19 to 28 in copper, TiN and AuAl₂, and in an earlier test by 38 in VN."}, "notes": ["The spectrum is that of independent particles, without local fields or spin–orbit coupling. The free electrons' damping isn't calculated, but taken as 0.1 eV. The transitions between bands are smeared by 0.1 eV, and their lifetimes, which would smooth peaks and dips, are left out.", "A reflectance is a flat surface's at normal incidence, and the colour is that of its mirror reflection in daylight. They and ε are means over polarisations. The film is free-standing and has that mean ε, and the sunlight is AM1.5G. The sphere is far smaller than the wavelength, and a value for a range is a mean over photon energy.", "The lowest plasmon is taken as the first energy at which ε₁ rises through zero with an ε₂ under 2, or under 5 if that zero is sharp. The strongest peak of energy loss can lie far higher. Over 8 eV ε₁ often grazes zero, so the plasmon can be many eV wide, and another zero could have counted. Its energy hasn't been tested against measurement."], "values": {"unscreened_plasma_energy_of_free_electrons_eV": 1.71, "least_unscreened_plasma_energy_over_polarisations_eV": 1.63, "polarisation_of_plasmon_and_onset": "along c", "lowest_plasmon_eV": 12.75, "interband_onset_eV": null, "reflectance_percent": {"450 nm": 40, "550 nm": 46, "633 nm": 54, "650 nm": 57}, "permittivity_at_633_nm": {"ε1": -4.4, "ε2": 12}, "interband_ε2": {"0.5 eV": 53, "0.75 eV": 38, "1 eV": 34, "1.25 eV": 31, "1.5 eV": 24, "2 eV": 12, "3 eV": 7.9, "5 eV": 11}, "plasmonic_quality_−ε1/ε2_at_633_nm": 0.36, "colour_CIELAB": {"L*": 74, "a*": 7, "b*": 7, "C*": 10}, "sunlight_absorbed_by_an_opaque_piece_percent": 46, "daylight_through_a_10_nm_film_percent": 41, "width_of_hyperbolic_range_eV": 0.0, "absorption_of_a_small_sphere_in_water_um2_per_um3": {"400 to 700 nm": 24, "700 to 1350 nm": 5.5}, "mean_interband_ε2_from_800_to_2500_nm": 34}, "structure": {"cell": {"a": 8.52, "c": 6.08}, "sites": [["Sc", "4d", "1/3", "2/3", 0], ["Sc", "6g", 0.236, 0, 0.25], ["In", "6g", 0.6002, 0, 0.25]], "relaxed_in": "r²SCAN", "starting_structure": "a calculated one from the Alexandria database"}, "ground_state": {"method": "r²SCAN", "program": "dft", "energy_above_hull_meV_per_atom": 41, "magnetic_order": "none"}, "notes_on_the_results": {"notes": ["The free electrons' plasma energy is 1.71 eV (1.6 across c and 1.9 along c). The plasmon is given for light polarised along c, where the crystal conducts best. That polarisation's ε₁ first rises through zero at 0.20 eV, but with an ε₂ of 116 that is too damped to count as a plasmon. The lowest zero that is sharp, or has little loss, is the plasmon at 12.75 eV.", "Up to 8 eV, the mean ε₂ of the transitions between bands has a local peak of 13 at 5.5 eV. For light polarised along c, the ε₂ of the transitions between bands is already over 1 at 0.3 eV, the lowest energy that is looked at, so no onset is given. A clear window, in which it stays under 1 just above the plasmon, is looked for only where the plasmon lies under 5 eV.", "At 633 nm, depending on the polarisation, it reflects 54% across c and 56% along c, a contrast of 2 points.", "Between 0.5 and 5 eV, a small sphere of it in water absorbs with its most prominent peak at 3.49 eV, where its cross-section for each volume is 41 μm² per μm³ and ε is −0.98 + 7.8i for the polarisation that absorbs most. The sphere's plasmon needs ε₁ near −3.5 and a small ε₂.", "From 0.68 eV to 1.00 eV, ε₁ is negative for one polarisation and positive for another, and that is the widest of several such stretches. But to count as hyperbolic it has to be larger in size than ε₂ in both, and no such range is 0.05 eV wide. Within that stretch it comes nearest at 0.84 eV, where ε is 10 + 35i across c and −5.8 + 40i along c."]}, "run_times": {"this_property": ["r²SCAN single point with independent-particle optics (16 atoms, 175 k-points, 252 bands, k·p interpolation between the k-points): 3.5 min on 4 vCPUs (Intel Xeon)."]}}